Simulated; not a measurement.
{"film": "amorphous In–Ga–Zn oxide (In:Ga:Zn = 3:1:1)", "defect": "an oxygen vacancy", "method": "Plane-wave PAW DFT in VASP 6.6.1, with the potentials In_d, Ga_d_GW, Zn, O and H, at 450 eV, in a periodic amorphous cell of about 72 metal atoms, made self-consistent at the one k-point (¼, ¼, ¼). Each run begins with a rough one in PBEsol, which in a charged cell gives a BRMIX warning, as it starts from neutral atoms. Every run is a single point at a structure that r²SCAN relaxed in our DFT code, in a cell that a learned potential had quenched. A defect's structure is a minimum from a search about one site. It needn't be the lowest there, nor its charge the stable one. The cell has one defect for about 100 O, and a uniform background cancels any charge. Its O are matched to the perfect film's by the least movement, which also names any vacant site, and a distance from the defect is from the nearest of that site and its H. The O K edge is the absorption of X-rays by one O's 1s electron, in the dipole approximation, as the mean of three polarisations. The cell is made self-consistent, without spin, with a whole 1s electron or half of one taken from that O and from the cell, in the meta-GGA r²SCAN or LAK. With that density held, the empty levels are found at four special k-points. A line's energy is its level, plus the cost in total energy of the whole hole in the same functional, plus one constant for each method, which puts crystalline ZnO's highest peak at 537.6 eV, the median of seven published spectra, which span 1.1 eV. Lines are Gaussians, 1 eV wide at half height, and there are no vibrations or excitations of a second electron. Everything is for 528 to 548 eV. The edge is where the cross-section first reaches 0.25 Mb, the mean energy is weighted by it, and a peak is a maximum that stands out by 3% of the highest. An initial-state shift is the depth of r²SCAN's 1s level with no hole, less the mean in the perfect cell. For that, the levels of the half of the atoms that lie furthest from the defect are aligned with the perfect cell's. The O is the hydroxyl's, or at a vacancy the one within 4 Å whose level the vacancy changes most, up or down. It's compared with the O at the same site of the perfect film. A film's spectrum would be the mean over all its O. In, Ga and Zn count as bonded to O within 2.65, 2.35 and 2.5 Å, and to H within 2.45, 2.2 and 2.25, and H to O within 1.3.", "film's_making": "The film is modelled by 8 cubic, periodic and stoichiometric cells of 168 atoms, with no surface and no hydrogen of their own. A learned potential cooled each from a melt, at 10 K/ps from 1,900 to 700 K, at no pressure. r²SCAN relaxed the cells to zero pressure, though a cube keeps a shear stress of about 1 GPa, and aged them: it put a vacancy (neutral, and +2) or a proton at each O, or a hydride beside each metal atom, relaxed, undid that and relaxed again, and kept any form that was over 0.04 eV lower with no O–O or metal–metal bond. A wider search can still find lower ones. A sputtered or ALD film isn't made so, and its structure may differ.", "known_errors": "At three sites in r²SCAN with a whole hole, a 3×3×3 mesh in place of the four k-points changed the cross-section by 1% on average, and moved the edge and peaks by at most 0.1 eV, though a faint peak can come or go. No larger cell was tried, and no second code has repeated a spectrum.", "lab_check": "Six measured peaks of crystalline β-Ga₂O₃, In₂O₃ and Mg(OH)₂ were compared with our nearest ones. On the scale that we had fixed beforehand, from the highest peaks of ZnO and MgO, r²SCAN's with a whole hole were 1.0 eV off on average, or 30% of the peaks' spacing, which misses our bar of 15%. That matched different peaks of MgO, so after seeing the spectra we set the scale here on ZnO alone. On it the miss is 0.5 eV (15%) with a whole hole in either functional, which is no fresh test. Half a hole does as well on the oxides, but gives no separate first peak in the hydroxide. The heights weren't checked, and we found no measured spectrum of a film like these or of a defect.", "series": "O K edges: oxygen vacancies in amorphous In–Ga–Zn oxide (In:Ga:Zn = 3:1:1)", "cell": {"name": "cell 4, site 114", "atoms_with_no_defect": "In42 Ga14 Zn14 O98", "side_Å": 13.01, "film's_density_g/cm³": 6.27}, "charge": "0", "metals_about_the_vacant_site_in_the_perfect_film": "In2Zn", "atoms_within_4_Å_of_the_defect_or_described_below,_by_their_numbers_in_this_cell,_xyz_in_Å": "the vacant site: 0.00 0.00 0.00; In 5: 1.03 -0.32 -0.73; In 25: -1.87 1.08 -0.10; O 81: -1.71 0.24 1.86; Zn 66: -0.79 -1.29 2.30; O 130: 1.36 0.55 -2.66; O 88: 1.47 -2.52 -0.99; O 129: -1.65 -2.48 -0.88; O 70: -1.57 1.80 -2.00; Ga 46: -0.12 -3.19 -0.27; O 126: 3.22 -0.41 -0.50; O 72: -0.35 -3.03 1.59; O 120: 2.68 0.89 2.03; In 18: 1.52 2.53 -1.94; O 71: 0.92 -1.16 3.24; O 83: 1.13 3.38 -0.06; O 156: -1.87 2.78 1.22; In 28: -1.00 1.83 3.02; Zn 58: -1.78 -1.89 -2.69; O 109: -3.76 0.18 -0.20", "about_this_form": ["The film doesn't go back once this defect is undone, so its changes include a lasting rearrangement."], "O": "atom 88", "is": "the most changed O within 4 Å", "neighbours_(and_how_many_O_each_metal_has)": "Ga at 1.87 Å (4 O), In at 2.20 Å (5 O), In at 2.26 Å (3 O), In at 2.43 Å (6 O)", "from_the_defect_Å": 3.08, "in_the_perfect_film": "Ga at 1.87 Å (4 O), In at 2.13 Å (5 O), In at 2.16 Å (5 O)", "moved_from_there_Å": 0.53, "initial-state_shift_in_r²SCAN_eV": 0.84, "of_which_the_change_from_the_perfect_film_eV": 0.56, "absorption_in_the_perfect_film": {"cross-section_in_Mb_at_every_0.5_eV_from_528_eV": {"r²SCAN, whole hole": "0.00 0.00 0.00 0.00 0.00 0.00 0.02 0.08 0.20 0.44 0.73 0.98 1.09 1.09 1.01 0.92 0.93 0.85 0.69 0.61 0.56 0.51 0.48 0.43 0.44 0.49 0.47 0.41 0.37 0.36 0.35 0.33 0.33 0.36 0.43 0.46 0.44 0.43 0.45 0.46 0.41", "r²SCAN, half a hole": "0.00 0.00 0.00 0.00 0.01 0.02 0.06 0.14 0.26 0.43 0.65 0.83 0.97 1.08 1.06 1.05 1.09 1.06 1.00 0.88 0.76 0.69 0.58 0.53 0.59 0.63 0.59 0.52 0.47 0.42 0.40 0.39 0.38 0.44 0.49 0.50 0.50 0.51 0.52 0.49 0.46", "LAK, whole hole": "0.00 0.00 0.00 0.00 0.00 0.01 0.02 0.08 0.20 0.43 0.70 0.95 1.08 1.09 1.04 0.94 0.88 0.77 0.65 0.59 0.53 0.48 0.45 0.40 0.41 0.47 0.47 0.41 0.37 0.36 0.34 0.33 0.34 0.36 0.43 0.45 0.43 0.42 0.45 0.45 0.40"}, "peaks_in_eV_(and_Mb)": {"r²SCAN, whole hole": "534.3 (1.10), 540.6 (0.49), 547.3 (0.46)", "r²SCAN, half a hole": "534.6 (1.09), 536.0 (1.09), 540.5 (0.63), 546.8 (0.52)", "LAK, whole hole": "534.3 (1.09), 540.7 (0.48), 547.2 (0.46)"}, "edge_eV": {"r²SCAN, whole hole": 532.13, "r²SCAN, half a hole": 531.98, "LAK, whole hole": 532.12}, "mean_energy_eV": {"r²SCAN, whole hole": 538.64, "r²SCAN, half a hole": 538.82, "LAK, whole hole": 538.64}}, "absorption_with_the_defect": {"cross-section_in_Mb_at_every_0.5_eV_from_528_eV": {"r²SCAN, whole hole": "0.00 0.00 0.00 0.00 0.00 0.01 0.04 0.12 0.30 0.58 0.82 0.98 1.08 1.03 0.98 0.90 0.87 0.91 0.84 0.71 0.57 0.49 0.47 0.40 0.36 0.39 0.42 0.43 0.44 0.45 0.42 0.35 0.31 0.30 0.27 0.25 0.24 0.25 0.27 0.29 0.30", "r²SCAN, half a hole": "0.00 0.00 0.00 0.00 0.01 0.03 0.09 0.20 0.40 0.59 0.75 0.96 1.10 1.09 1.02 0.99 1.11 1.14 1.11 0.96 0.77 0.71 0.60 0.49 0.48 0.49 0.50 0.52 0.56 0.55 0.48 0.42 0.39 0.34 0.29 0.28 0.28 0.30 0.31 0.32 0.34", "LAK, whole hole": "0.00 0.00 0.00 0.00 0.00 0.01 0.04 0.13 0.31 0.58 0.81 0.97 1.08 1.03 0.97 0.89 0.85 0.85 0.78 0.68 0.54 0.45 0.44 0.38 0.34 0.38 0.41 0.41 0.43 0.46 0.41 0.34 0.31 0.29 0.26 0.24 0.23 0.24 0.26 0.28 0.30"}, "peaks_in_eV_(and_Mb)": {"r²SCAN, whole hole": "534.0 (1.08), 536.4 (0.91), 542.4 (0.45)", "r²SCAN, half a hole": "534.2 (1.11), 536.3 (1.15), 542.2 (0.57)", "LAK, whole hole": "534.0 (1.08), 542.5 (0.46)"}, "edge_eV": {"r²SCAN, whole hole": 531.89, "r²SCAN, half a hole": 531.63, "LAK, whole hole": 531.87}, "mean_energy_eV": {"r²SCAN, whole hole": 538.0, "r²SCAN, half a hole": 538.11, "LAK, whole hole": 537.97}}, "change_from_the_perfect_film_eV": {"edge": {"r²SCAN, whole hole": -0.24, "r²SCAN, half a hole": -0.34, "LAK, whole hole": -0.25}, "mean energy": {"r²SCAN, whole hole": -0.64, "r²SCAN, half a hole": -0.7, "LAK, whole hole": -0.67}}, "run_times": ["r²SCAN ground state, with core levels and field gradients, in VASP, 2 runs (167 to 168 atoms): 414 to 842 s each on 16 vCPUs (AMD EPYC).", "r²SCAN single point with a core hole, and its absorption at that density, in VASP, 2 runs (167 to 168 atoms): 2,054 to 2,949 s each on 16 vCPUs (AMD EPYC).", "r²SCAN single point with half a core hole, and its absorption at that density, in VASP, 2 runs (167 to 168 atoms): 2,141 to 2,281 s each on 16 vCPUs (AMD EPYC, Intel Xeon).", "LAK single point with a core hole, and its absorption at that density, in VASP, 2 runs (167 to 168 atoms): 1,667 to 2,491 s each on 16 vCPUs (AMD EPYC).", "LAK ground state, with core levels and field gradients, in VASP, 2 runs (167 to 168 atoms): 495 to 667 s each on 16 vCPUs (AMD EPYC, Intel Xeon)."]}